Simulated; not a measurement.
{"formula": "Mg2GeO4", "space_group": "Fddd", "property": "lattice thermal conductivity", "of": {"temperature_K": 300}, "method": {"name": "harmonic phonons by finite displacements in r²SCAN", "program": "Our DFT code for the forces and phonopy 4.13 for the interpolation, with our own scripts for the force constants and sums", "known_error": "In our tests of r²SCAN, 11 of 136 crystals with a measured structure had an imaginary mode, and in 7 crystals whose lowest mode was at 20i to 73i cm⁻¹, VASP's lay within 9 cm⁻¹ of it."}, "notes": ["The remaining notes are on the crystal's structure and ground state.", "The gap in r²SCAN is typically 20 to 30% too narrow, by our tests."], "caution": "Some of these results are doubtful; see the notes after them.", "values": {"conductivity_W_per_m_K": null}, "structure": {"origin_choice": 2, "cell": {"a": 5.995, "b": 9.602, "c": 10.804}, "sites": [["Mg", "16f", 0.125, 0.4314, 0.125], ["Ge", "8a", 0.125, 0.125, 0.125], ["O", "32h", 0.0343, 0.2529, 0.4572]], "relaxed_in": "r²SCAN", "starting_structure": "a calculated one from the Alexandria database"}, "ground_state": {"method": "r²SCAN", "program": "our DFT code", "energy_above_hull_meV_per_atom": 127, "magnetic_order": "none"}, "notes_on_the_results": {"notes": ["No conductivity was calculated, since the Boltzmann equation needs every phonon to be real.", "There are imaginary modes at 2 of the 5 wavevectors that were calculated. The lowest calculated mode is 52i cm⁻¹ at Γ. It has 77% of its kinetic energy on Mg and 14% on O, and moves the atoms mostly along a. Mg moves furthest. So the crystal would distort at 0 K, unless zero-point motion prevents it. Heat can make such a structure stable, which harmonic phonons can't show.", "The remaining notes are on the crystal's structure and ground state.", "The crystal lies 127 meV per atom above another structure of this formula, a measured one (COD 9010486) in space group Fd-3m."]}, "run_times": {"this_property": ["Our DFT code, r²SCAN single point, 52 runs: from 9 s (14 atoms, 4×4×4 k-mesh) to 43 s (28 atoms, 32 k-points) on 4 vCPUs (Intel Xeon), summing to 24 min.", "Our DFT code, r²SCAN DFPT permittivity and Born charges with their ground state (14 atoms, 4×4×4 k-mesh, further k-points of its own for the field's response): 17 s on 16 vCPUs (Intel Xeon).", "phonopy, phonon spectrum and thermal properties from given force constants (14 atoms): 4 s on 4 vCPUs (AMD EPYC).", "phonopy, phonon density of states from given force constants (14 atoms): 2 s on 4 vCPUs (AMD EPYC).", "Together these used 1.7 vCPU-hours."]}}